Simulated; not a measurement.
{"formula": "Nb4N5", "space_group": "I4/m", "property": "pair of antisites", "of": {"defect": "N and Nb on each other's sites", "ends_as": "another defect, in which an exchanged atom lies far from the site that it was given", "charge": 0}, "method": {"name": "r²SCAN supercell, relaxed in a fixed cell", "program": "dft", "known_error": "It wasn't checked against measurement; in seven tests a larger cell changed it by up to 0.34 eV, and may change it by more where the two atoms aren't neighbours or leave their sites."}, "notes": ["Two nearby atoms of unlike elements, from among N and Nb, were exchanged in a supercell of 72 atoms that repeats every 9.7 Å, and all atoms were relaxed in the fixed cell.", "An element's sites are numbered in the order in which the structure lists them."], "caution": "Some of these results are doubtful; see the notes after them.", "structure": {"cell": {"a": 6.879, "c": 4.28}, "sites": [["Nb", "8h", 0.1051, 0.2837, 0], ["N", "2a", 0, 0, 0], ["N", "8h", 0.1921, 0.5927, 0]], "relaxed_in": "r²SCAN", "starting_structure": "a measured one from the Crystallography Open Database"}, "values": {"energy_to_exchange_two_nearby_atoms_eV": 6.25}, "ground_state": {"method": "r²SCAN", "program": "dft", "energy_above_hull_meV_per_atom": 26, "magnetic_order": "none"}, "notes_on_the_results": {"notes": ["The cheapest pair that stays exchanged is N2–Nb (3.64 Å), whose exchange takes 6.25 eV.", "The exchanged Nb ends 2.1 Å and the exchanged N ends 1.2 Å from the site that it was given, so the energy is that of what the swap turns into, and not of a plain pair of antisites. The distances that shorten by 0.4 Å or more, to under 3.6 Å, are 1 Nb–Nb from 4.79 to 2.96 Å, 1 N–Nb from 3.64 to 2.13 Å, 1 N–N from 2.08 to 1.31 Å, 4 N–Nb from 3.10 to 2.23 Å, 2 N–Nb from 2.94 to 2.23 Å, 1 N–Nb from 4.42 to 2.23 Å and 10 more, which may include new bonds. Besides, 1 N and 1 Nb move by 1.2 to 2.1 Å.", "A learned potential (PET-OMat) gave DFT its first guesses. It also pushed the atoms around this pair to look for other minima, and the lowest that it reached in that way led DFT to the same energy as another starting structure. Also relaxed: N2–Nb (3.78 Å) from its first guess, 0.42 eV higher; N2–Nb (3.78 Å) from a pushed guess, 0.54 eV higher; N1–Nb (3.76 Å) from its first guess, 1.35 eV higher; N1–Nb (3.76 Å) from a pushed guess, 1.43 eV higher. That comparison is only on the relaxation's coarser k-points. N2–Nb (2.17 Å), N2–Nb (2.21 Å), N2–Nb (2.15 Å) and N1–Nb (2.08 Å) don't count, since on relaxing one of the two atoms goes back to its own site. The relaxation kept any symmetry that the pair has, which may be all that stops its atoms from going back."]}, "run_times": {"this_property": ["The learned potential PET-OMat, relaxations of a supercell with an antisite pair, 2 runs (72 atoms): 39 s (4 defect positions) and 56 s (3 defect positions) on 16 vCPUs.", "r²SCAN relaxation in a fixed cell, 11 runs (72 atoms, 3×3×3 k-mesh): from 1.9 min (9 steps) to 6.8 min (23 steps) on 16 vCPUs (AMD EPYC), summing to 37 min.", "r²SCAN single point, 22 runs: from 28 s (9 atoms, 1,600 k-points) to 7.8 min (72 atoms, 200 k-points) on 16 vCPUs, summing to 47 min.", "r²SCAN single point (9 atoms, 216 k-points): 14 s on 4 vCPUs (Intel Xeon 6975P-C).", "Together these used 23 vCPU-hours.", "Its runs, timed or not, include those on the perfect crystal."]}}